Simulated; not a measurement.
{"formula": "Ni3MoTe4", "space_group": "P-43m", "property": "optical response and colour of a metal", "method": {"name": "r²SCAN", "program": "dft", "known_error": "In our tests on 21 metals, its reflectance near 633 nm missed the measured one by 4 percentage points in the median, but by 19 to 28 in copper, TiN and AuAl₂, and in an earlier test by 38 in VN."}, "notes": ["The spectrum is that of independent particles, without local fields or spin–orbit coupling. The free electrons' damping isn't calculated, but taken as 0.1 eV. The transitions between bands are smeared by 0.1 eV, and their lifetimes, which would smooth peaks and dips, are left out.", "A reflectance is a flat surface's at normal incidence, and the colour is that of its mirror reflection in daylight. They and ε are means over polarisations. The film is free-standing and has that mean ε, and the sunlight is AM1.5G. The sphere is far smaller than the wavelength, and a value for a range is a mean over photon energy. The dip is the lowest clear local minimum from 390 to 750 nm, and its place is only rough.", "These are the figures of the magnetic order that is given, and can change much with that order. The plasma energy and colour can be far off if the moments are false.", "The lowest plasmon is taken as the first energy at which ε₁ rises through zero with an ε₂ under 2, or under 5 if that zero is sharp. The strongest peak of energy loss can lie far higher. Over 8 eV ε₁ often grazes zero, so the plasmon can be many eV wide, and another zero could have counted. Its energy hasn't been tested against measurement."], "caution": "The crystal's structure or ground state is in some doubt; see the notes after the results.", "values": {"unscreened_plasma_energy_of_free_electrons_eV": 1.88, "lowest_plasmon_eV": 18.14, "interband_onset_eV": null, "reflectance_percent": {"450 nm": 39, "550 nm": 49, "633 nm": 48, "650 nm": 47}, "permittivity_at_633_nm": {"ε1": 7.0, "ε2": 18}, "dip_in_reflectance": {"wavelength_nm": 470, "reflectance_percent": 37}, "interband_ε2": {"0.5 eV": 16, "0.75 eV": 9.5, "1 eV": 7.9, "1.25 eV": 11, "1.5 eV": 19, "2 eV": 19, "3 eV": 10, "5 eV": 9.6}, "colour_CIELAB": {"L*": 75, "a*": -1, "b*": 9, "C*": 9}, "sunlight_absorbed_by_an_opaque_piece_percent": 56, "daylight_through_a_10_nm_film_percent": 30, "absorption_of_a_small_sphere_in_water_um2_per_um3": {"400 to 700 nm": 18, "700 to 1350 nm": 4.3}, "mean_interband_ε2_from_800_to_2500_nm": 11}, "structure": {"cell": {"a": 5.742}, "sites": [["Ni", "3c", 0, 0.5, 0.5], ["Mo", "1b", 0.5, 0.5, 0.5], ["Te", "4e", 0.2405, 0.2405, 0.2405]], "relaxed_in": "r²SCAN", "starting_structure": "a calculated one, made by putting other elements into a structure from the Materials Project or the Crystallography Open Database and relaxing it with the learned potential PET-OMat"}, "ground_state": {"method": "r²SCAN", "program": "dft", "energy_above_hull_meV_per_atom": 42, "magnetic_order": "ferromagnetic"}, "notes_on_the_results": {"notes": ["The mean ε₁ first rises through zero at 0.63 eV, but with an ε₂ of 7.6 that is too damped to count as a plasmon. The lowest zero that is sharp, or has little loss, is the plasmon at 18.14 eV.", "Up to 8 eV, the mean ε₂ of the transitions between bands has local peaks of 21 at 1.6 eV and 10 at 4.8 eV. It is already over 1 at 0.3 eV, the lowest energy that is looked at, so no onset is given. A clear window, in which it stays under 1 just above the plasmon, is looked for only where the plasmon lies under 5 eV.", "Between 0.5 and 5 eV, a small sphere of it in water absorbs with its most prominent peak at 3.34 eV, where its cross-section for each volume is 48 μm² per μm³ and ε is −0.61 + 6.0i. The sphere's plasmon needs ε₁ near −3.5 and a small ε₂.", "The remaining notes are on the crystal's structure and ground state.", "DFT often gives a metal weak moments that the real one lacks, so this one's may not be real."]}, "run_times": {"this_property": ["r²SCAN single point with independent-particle optics (8 atoms, 432 k-points, 141 bands, k·p interpolation between the k-points, spin-polarised): 2.1 min on 4 vCPUs (AMD EPYC)."]}}